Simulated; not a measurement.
{"material": "amorphous Al₃₈Hf₃₂Sc₁₆Ta₁₄ oxide", "nominal_atomic_percent": {"Al": 13.57, "Hf": 11.43, "O": 64.29, "Sc": 5.71, "Ta": 5.0}, "how_its_cells_were_made": "The learned potential PET-MAD-S 1.6 cooled 6 melts of about 99 atoms (starting temperature 3800 to 4400 K) at 84 to 96 K/ps, with its pressure corrected to DFT's, to 45% of their starting temperature, and then to 300 K in a few ps. VASP, in r²SCAN+rVV10 without spin, then relaxed each glass's atoms and volume at 0 K. Springs kept the hot anions from pairing. So fast a quench leaves more disorder than a real glass has, and the composition may really crystallise or unmix.", "cell": "Number 3 of 5. One cell's values scatter about the glass's.", "atoms_in_the_cell": {"Al": 13, "Hf": 11, "O": 63, "Sc": 6, "Ta": 5}, "structure": {"method": "A learned potential's quench, last relaxed in r²SCAN+rVV10 by our DFT code.", "cubic_cell_side_angstrom": 10.384, "positions_angstrom": {"Al": [[5.21, 2.8, 5.14], [10.34, 3.47, 0.14], [4.15, 5.41, 3.33], [5.49, 3.78, 8.08], [9.83, 6.59, 4.37], [7.94, 5.28, 10.13], [9.37, 4.42, 2.46], [8.31, 2.16, 9.17], [6.58, 4.16, 2.56], [3.44, 10.03, 0.5], [1.58, 1.38, 9.7], [2.86, 8.47, 3.71], [7.22, 6.8, 2.13]], "Hf": [[8.44, 9.1, 3.67], [1.72, 6.04, 1.42], [0.1, 1.85, 7.29], [3.29, 1.24, 7.23], [3.41, 6.13, 6.17], [1.12, 4.07, 5.1], [10.16, 5.62, 7.79], [6.47, 6.46, 7.86], [5.49, 1.75, 10.31], [6.97, 0.51, 6.83], [1.09, 8.97, 6.4]], "O": [[2.8, 5.87, 10.15], [0.75, 7.67, 7.99], [1.73, 5.08, 6.87], [5.11, 0.28, 7.32], [0.65, 4.67, 9.21], [7.89, 5.17, 1.53], [6.98, 9.15, 8.37], [4.47, 2.89, 6.76], [8.62, 3.72, 9.89], [4.07, 1.26, 1.56], [7.39, 7.47, 0.5], [10.0, 8.26, 4.89], [8.03, 4.15, 3.7], [1.72, 2.85, 0.41], [5.3, 3.93, 3.8], [10.17, 1.92, 9.49], [2.97, 8.72, 9.64], [6.65, 4.61, 6.9], [1.78, 2.03, 5.87], [9.49, 3.67, 7.39], [2.25, 7.6, 5.35], [2.99, 4.77, 4.69], [9.52, 2.77, 1.76], [3.6, 9.32, 2.17], [6.59, 8.02, 3.32], [9.74, 5.49, 5.74], [0.85, 7.72, 0.79], [4.86, 6.41, 4.68], [8.78, 7.09, 3.06], [1.73, 9.93, 4.0], [1.45, 2.61, 3.45], [2.84, 9.81, 6.63], [3.5, 0.92, 9.38], [6.43, 2.75, 1.47], [4.3, 5.29, 7.81], [3.31, 4.63, 1.94], [6.82, 2.14, 5.6], [1.57, 0.02, 0.49], [5.29, 7.26, 9.36], [1.03, 0.03, 8.31], [4.43, 9.17, 4.46], [7.2, 9.57, 5.33], [7.61, 0.95, 10.35], [6.35, 5.0, 9.43], [10.36, 0.23, 5.95], [8.45, 6.27, 8.68], [0.06, 4.99, 1.15], [9.42, 9.17, 9.69], [4.4, 3.46, 9.66], [5.63, 5.77, 2.11], [7.3, 7.05, 6.04], [6.51, 2.33, 8.59], [9.92, 2.66, 5.18], [4.88, 7.7, 6.84], [9.41, 0.54, 3.48], [5.39, 9.99, 0.04], [2.88, 6.89, 2.88], [4.18, 1.55, 4.38], [6.53, 0.48, 3.07], [8.61, 1.14, 7.71], [0.37, 5.26, 3.54], [8.25, 9.62, 1.71], [1.91, 2.47, 8.23]], "Sc": [[4.75, 5.68, 0.11], [4.71, 9.01, 8.57], [2.8, 2.78, 2.01], [8.17, 3.78, 5.74], [8.12, 1.37, 1.95], [2.6, 4.31, 8.83]], "Ta": [[4.74, 0.24, 3.19], [5.93, 7.95, 5.16], [0.99, 8.86, 9.69], [0.65, 1.06, 4.31], [7.65, 9.23, 10.22]]}}, "density": {"method": "The volume that VASP's r²SCAN+rVV10 gave after the learned potential's quench.", "known_error": "It was 4% from the measured density (root mean square) in 45 oxide glasses and dense films.", "g_per_cm3": 6.67}, "thermal_conductivity": {"method": "Calculated by the harmonic theory of Allen and Feldman, in r²SCAN+rVV10 without spin, by our plane-wave PAW DFT code. That relaxed the cell's atoms again at its volume, to 0.003 eV/Å, and found its force constants by perturbation theory, at 500 eV and Γ. They were interpolated to 4×4×4 wavevectors, with the long-ranged forces of the Born charges. A mode's diffusivity sums its couplings to the others by the heat flux, and we gave that sum's delta function a Gaussian's standard deviation of 1.3 meV, which is four spacings of the lower half of the modes. The modes have Bose–Einstein statistics, and the structure is frozen at every temperature. Anharmonicity, the long free paths of sound waves, any electrons' heat and a film's interfaces are left out.", "known_error": "It usually reads low, and it failed its check on films. For about 55 bulk oxide glasses at room temperature, it gave a median 0.8 of the measured value, and 0.65 to 1.1 for eight in ten. About a quarter of those were measured as diffusivities, which we multiplied by our own heat capacities. For 19 oxide and nitride films the median was 0.8 too, but that range was 0.5 to 1.6, and it predicted the changes between one laboratory's films no better than assuming none. In–Zn and In–Ga–Zn oxides read 0.45 to 0.75, and no oxide of Hf or Zr could be checked. Other temperatures are nearly unchecked, and the cold values can be much lower still, as Si₃N₄'s was at 100 K.", "at_300_k_w_per_m_k": 0.945, "along_x_y_and_z_at_300_k_w_per_m_k": [0.968, 0.94, 0.928], "by_temperature_w_per_m_k": {"100 K": 0.401, "150 K": 0.594, "200 K": 0.747, "250 K": 0.861, "300 K": 0.945, "400 K": 1.05, "500 K": 1.11, "600 K": 1.15}}, "dielectric_response": {"method": "Perturbation theory in r²SCAN+rVV10 by our DFT code, on a shifted 2×2×2 mesh, with the ions' part from the harmonic modes at Γ. One soft mode can dominate that part in a cell.", "known_error": "These weren't themselves checked against measurements. In 356 oxide cells both constants were a median 2% above those of a method in VASP, whose static constant erred by about 25% against measured oxides. That one was 1.6 to 1.8 times too high for five of nine films with much La or Zr, and only 0.4 to 0.6 of the four highest measured constants, those of Nb₂O₅, SrTa₂O₆, LaLuO₃ and a bismuth borate.", "electronic_dielectric_constant": 3.99, "static_dielectric_constant": 19.8, "mean_born_charges_e": {"Al": 3.05, "Hf": 4.85, "O": -2.31, "Sc": 3.83, "Ta": 5.87}}, "notes_on_the_results": {"remarks": ["One melt gave no relaxation. The relaxation stalled."]}, "run_times": ["r²SCAN+rVV10 relaxation, perturbation theory with a field and Allen–Feldman sums in our DFT code (98 atoms): 543 s on 16 vCPUs (AMD EPYC)."]}